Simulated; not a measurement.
{"formula": "NH4AgWS4", "space_group": "I-4", "property": "orbital make-up of the electronic states", "method": {"name": "r²SCAN+rVV10, with Löwdin's projections of the states", "program": "our DFT code", "known_error": "In our tests on 61 crystals, our DFT code and VASP agreed within 0.05 eV on a centre and 1 point on a share nine times in ten, but another choice of orbitals often changes a share by 10 to 60% of itself, and typically moves a centre by 0.1 eV, or by 0.3 for an early metal's d and 0.7 for a metal's p."}, "notes": ["Our DFT code projects the states on free atoms' orbitals, made orthogonal by Löwdin's method, and our own script averages over energy, so counts and shares are approximate.", "A shell's centre is the mean energy of the middle 80% of its filled states, over all its element's atoms, and its marks are the means around their 10% and 90% points. Its count includes its share of the bonds, so a formally empty shell has one too.", "What a shell has below the lowest energy that is counted, as in the 2s bands of N, O and F, is left out, so its count can be short.", "Energies are from the valence-band top, and states are counted down to −12 eV. A shell may have gaps between its marks, so its centre is a mean and needn't be a level. Weight in a distant band can pull a mark far out, and the centre too.", "The shares of the highest filled and the lowest empty state are means over any states that are degenerate with them. Those within 0.3 eV can differ, since a flatter band nearby can outweigh that state.", "The rest of the states lies in shells that aren't named, such as most elements' outer s, or in no orbital, as between the atoms. Most metals' empty p shells aren't projected on, so their neighbours' counts and shares take in part of that weight.", "These states are calculated without spin–orbit coupling, which would split W 5d.", "The remaining notes are on the crystal's structure and ground state.", "r²SCAN+rVV10 puts Cu's and Ag's filled d levels too high, so such a compound's gap is typically 0.6 to 1.1 eV too narrow, and can close."], "values": {"filled_shells": {"Ag 4d": {"electrons_per_atom": 9.7, "centre_eV": -3.62, "lower_mark_eV": -4.7, "upper_mark_eV": -1.6}, "W 5d": {"electrons_per_atom": 4.2, "centre_eV": -3.31, "lower_mark_eV": -4.7, "upper_mark_eV": -2.2}, "N 2p": {"electrons_per_atom": 4.2, "centre_eV": -9.21, "lower_mark_eV": -9.3, "upper_mark_eV": -9.0}, "H 1s": {"electrons_per_atom": 0.4, "centre_eV": -9.21, "lower_mark_eV": -9.3, "upper_mark_eV": -8.4}, "S 3p": {"electrons_per_atom": 4.6, "centre_eV": -2.42, "lower_mark_eV": -4.4, "upper_mark_eV": -0.5}}, "shares_within_0.3_eV_of_the_valence_band_top_percent": {"S 3p": 83, "Ag 4d": 15, "W 5d": 1, "the rest": 2}, "shares_within_0.3_eV_of_the_conduction_band_bottom_percent": {"W 5d": 53, "S 3p": 34, "H 1s": 3, "Ag 4d": 3, "the rest": 8}, "shares_of_the_highest_filled_state_percent": {"S 3p": 85, "Ag 4d": 13, "the rest": 1}, "shares_of_the_lowest_empty_state_percent": {"W 5d": 53, "S 3p": 31, "H 1s": 7, "Ag 4d": 1, "the rest": 8}}, "structure": {"cell": {"a": 7.914, "c": 5.829}, "sites": [["Ag", "2a", 0, 0, 0], ["W", "2b", 0, 0, 0.5], ["N", "2c", 0, 0.5, 0.25], ["H", "8g", 0.0442, 0.4024, 0.3496], ["S", "8g", 0.1219, 0.7992, 0.7062]], "relaxed_in": "r²SCAN+rVV10", "starting_structure": "a calculated one from the Materials Project"}, "ground_state": {"method": "r²SCAN+rVV10", "program": "our DFT code", "energy_above_hull_meV_per_atom": 28, "magnetic_order": "none"}, "run_times": {"this_property": ["Our DFT code, r²SCAN+rVV10 single point with density of states (11 atoms, 6×6×6 k-mesh, 12×12×12 k-mesh for the density of states): 27 s on 16 vCPUs (AMD EPYC)."]}}